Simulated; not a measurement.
{"property": "adsorption energy", "adsorbate": "CHF3", "adsorbate_name": "trifluoromethane", "adsorbate_formula": "CHF3", "surface": "θ-TaN(0001), with a full layer of NH in the places of the next N", "series": ["Adsorption of the fluoromethanes on θ-TaN(0001), with a full layer of NH in the places of the next N, changing the number of F", "Adsorption of compounds of C on θ-TaN(0001), with a full layer of NH in the places of the next N, changing the ligands", "Adsorption of CHF3 on NHx-ended nitrides, changing the nitride"], "definition": "The energy of the slab with one adsorbate, less those of the relaxed clean slab and the free adsorbate, so that a negative one means binding. It has no zero-point, thermal or spin–orbit term.", "method": "Plane-wave PAW DFT, with a dipole correction and Gaussian smearing of 0.2 eV, extrapolated to none. r²SCAN+rVV10 relaxed the slabs at a cutoff of 570 eV with a shifted 2×2 mesh, and their energies are single points with a shifted 3×3 mesh. rev-vdW-DF2 and vdW-DF2 each relaxed the lowest structure and its references again, with no search of its own (so a looser form may be lower in it) and with the slab scaled to its own lattice, at 510 eV (570 for vdW-DF2). The free adsorbate is in a box, at Γ with 0.01 eV of smearing. The DFT code's cutoffs are the middle of a smooth edge, and its single points have its search for lower electronic states. The slab's runs have no spin.", "slab": "The slab was cut from the bulk crystal, with 7 atomic layers, and Ta outermost on both sides. The lowest 3 are held at the bulk's places. Its cell has 48 Ta, 48 N and 12 H, and one adsorbate on one side, which is 1.12 per nm².", "search": "The learned potential PET-MAD with D3 and another learned potential proposed poses from 208 starts and 48 further moves. DFT took a few steps in 10 trials, and went on to relax 4. The search was for the whole molecule, and didn't look for its reactions, whose products may lie much lower. Starts were put in contact, so a barrier may lie between the gas and a structure here.", "known_errors": "This sort of face wasn't checked against measurements. On others r²SCAN+rVV10 mostly bound small adsorbates too strongly, with mean errors of 23% for atoms, radicals and CO on bare metals, 31% for other molecules there and 41% on bare conducting compounds. Against the RPA on its own structures, on Cu, Ru, Mo and TiN, r²SCAN+rVV10 bound molecules more strongly by 0.42 eV on average (44%, in 38 cases), and atoms and radicals by 0.45 eV (12%, in 17). rev-vdW-DF2 did so by 21% and 13%. In 70 random cases, two searches that were at least as thorough as this one differed by over 0.05 eV in five (by up to 1.2 eV, or about 50%), and in a sixth only one of them found a minimum with the molecule whole. So a lower structure is missed in a few per cent or more. In 25 cases, 1.3 to 2 times the area moved the energy by 0.02 eV on average (1%), and 0.19 at most. On ten metallic faces two more held layers moved CO's and O's energies by 0.06 eV on average (2%), and by 0.13 at most.", "notes": ["θ-TaN has the structure of WC, and isn't the usual hexagonal phase, ε. Barrier films are mostly cubic or amorphous. The full, ordered layer is an idealised ending."], "adsorption_energy_eV": {"r²SCAN+rVV10": -0.3, "rev-vdW-DF2": -0.22, "vdW-DF2": -0.23}, "agreement": "The 3 functionals agree on the sign. They span 0.08 eV, or 27% of r²SCAN+rVV10's value.", "in_r²SCAN+rVV10": {"geometry": {"about": "A bond here is a distance within 0.4 Å of the sum of two covalent radii, or 0.3 Å with H.", "binding": "No atom of it is within bonding distance of the surface, and it has no ordinary hydrogen bond.", "pair_that_comes_nearest_to_a_bond_ang": {"adsorbate H to surface Ta": 3.41}, "height_of_its_lowest_C_over_the_outermost_N_ang": 2.84, "its_most_changed_bonds_free_and_adsorbed_ang": {"C–F": [[1.338, 1.344], [1.338, 1.344], [1.339, 1.344]], "C–H": [[1.091, 1.092]]}, "largest_move_in_the_slab_but_for_H_ang": {"N": 0.02}, "shortest_distance_to_its_periodic_images_ang": 8.34}, "parts_of_the_energy_eV": {"straining_the_slab": 0.07, "straining_the_adsorbate": 0.01, "joining_the_two_in_those_shapes": -0.38}, "rVV10's_term_within_the_whole_eV": -0.18, "bader_charges_e": {"net_on_the_adsorbate's_atoms": -0.03}, "dipole_of_the_free_adsorbate_debye": 1.56, "work_function_clean_and_covered_eV": [2.97, 3.67], "d_band_centre_of_the_clean_site_from_the_fermi_level_eV": {"Ta": 2.13}, "vibrations": {"about": "Harmonic and unscaled. The slab is fixed. Modes against the surface are rough, and those under 100 cm⁻¹ aren't listed.", "free_per_cm": [3102, 1376, 1375, 1133, 1128, 1125, 696, 503, 503], "adsorbed_per_cm": [3103, 1409, 1408, 1113, 1102, 1101, 689, 500, 500], "change_of_zero_point_energy_on_adsorption_eV": 0.02}, "structure": {"about": "In Å, from the slab's nearest atom, with z along the outward normal.", "cell_ang": [[10.15, 0.0, 0.0], [-5.075, 8.79, 0.0], [0.0, 0.0, 28.0]], "adsorbate": ["C 0.94 1.63 1.84", "H 0.94 1.63 0.75", "F 2.20 1.63 2.32", "F 0.32 0.55 2.32", "F 0.32 2.72 2.32"], "nearest_atoms_of_the_slab": ["H 0.00 0.00 0.00", "H 0.00 3.27 0.00", "H 2.83 1.64 0.00", "N 0.08 3.11 -1.00", "N 2.65 1.63 -1.00", "N 0.08 0.15 -1.00", "Ta 1.78 3.09 -2.22", "Ta -0.75 1.63 -2.22", "Ta 1.78 0.17 -2.22", "H -2.46 1.63 0.02", "H 2.65 -1.31 0.02", "H 2.65 4.58 0.02", "N 2.63 4.56 -1.00", "N -2.45 1.63 -1.00", "N 2.63 -1.30 -1.00"]}}, "as_the_other_functionals_relaxed_it": {"rev-vdW-DF2": {"lattice_longer_by_percent": 0.3, "distance_from_its_H_to_H_ang": 2.06}, "vdW-DF2": {"lattice_longer_by_percent": 2.7, "distance_from_its_H_to_H_ang": 2.12}}, "orbital_levels_from_the_vacuum_eV": {"about": "An empty level within 1.2 eV of the vacuum is left out.", "r²SCAN+rVV10": {"free_adsorbate": {"highest_filled": -9.95}}}, "runs_below": "They are those on the slab with its adsorbate, and any that ran out of memory. The references' had like inputs, and are left out with their warnings. The first steps were stopped after six on purpose, which the DFT code can call a failure.", "run_times": ["relaxations with a learned potential, and not DFT (113 atoms): 26 s on one shared H100.", "search for poses with the learned potential PET-MAD-S 1.6.0 and D3 (113 atoms): 1,068 s on 16 vCPUs (AMD EPYC).", "r²SCAN+rVV10 first steps from several poses in the DFT code, 3 runs (113 atoms): 597 to 2,459 s each on 8 vCPUs (AMD EPYC, Intel Xeon).", "r²SCAN+rVV10 relaxation, 2 runs (113 atoms): 103 to 1,957 s each on 8 vCPUs (AMD EPYC, Intel Xeon).", "r²SCAN+rVV10 forces at displaced structures, for vibrations, in the DFT code (113 atoms): 4,650 s on 8 vCPUs (Intel Xeon).", "run in the DFT code that needed more memory, 2 runs: 1,082 to 1,307 s each on 8 vCPUs (AMD EPYC, Intel Xeon).", "r²SCAN+rVV10 single point (113 atoms): 581 s on 16 vCPUs (Intel Xeon).", "r²SCAN+rVV10 single point, 2 runs (113 atoms): 534 to 709 s each on 8 vCPUs (AMD EPYC).", "rev-vdW-DF2 relaxation (113 atoms): 409 s on 8 vCPUs (Intel Xeon).", "rev-vdW-DF2 single point (113 atoms): 202 s on 8 vCPUs (AMD EPYC).", "vdW-DF2 relaxation (113 atoms): 307 s on 8 vCPUs (Intel Xeon).", "vdW-DF2 single point (113 atoms): 249 s on 8 vCPUs (Intel Xeon)."]}